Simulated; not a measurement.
{"formula": "TiNi15Sn4", "space_group": "P4/mmm", "property": "Mössbauer parameters", "of": {"nucleus": "119Sn"}, "method": {"name": "r²SCAN", "program": "dft", "known_error": "In our tests its isomer shifts missed 27 measured ones by 0.12 mm/s on average, and its splittings were typically a quarter off, and too large for tin(II)."}, "notes": ["The parameters are for atoms at rest. Velocities are for the γ ray of 23.87 keV. The splitting has the sign of eQVzz, for the excited level's tabulated quadrupole moment Q of −132 mb (Stone, IAEA, INDC(NDS)-0833, 2021). A site's number counts its element's sites in the structure's order.", "The isomer shift is against CaSnO₃ or SnO₂, from the density at the nucleus by a straight line that is fitted to the measured shifts of 27 sites. How well it ranks similar crystals hasn't been tested.", "Spin–orbit coupling is left out, which can move the gradients at and beside Sn. In our tests it moved some heavy elements' by next to nothing, and Bi's in Bi₂Se₃ by over half."], "values": {"sites": {"Sn1": {"isomer_shift_mm_per_s": 1.4, "quadrupole_splitting_mm_per_s": -0.07, "Vzz_1e21_V_per_m2": 0.88, "asymmetry": 0, "Vzz_axis": "along c"}, "Sn2": {"isomer_shift_mm_per_s": 1.4, "quadrupole_splitting_mm_per_s": -0.01, "Vzz_1e21_V_per_m2": 0.137, "asymmetry": 0, "Vzz_axis": "along c"}}, "mean_isomer_shift_mm_per_s": 1.4}, "structure": {"cell": {"a": 3.672, "c": 18.252}, "sites": [["Ti", "1a", 0, 0, 0], ["Ni", "1c", 0.5, 0.5, 0], ["Ni", "2e", 0, 0.5, 0.5], ["Ni", "2h", 0.5, 0.5, 0.1962], ["Ni", "2h", 0.5, 0.5, 0.3983], ["Ni", "4i", 0, 0.5, 0.0936], ["Ni", "4i", 0, 0.5, 0.297], ["Sn", "2g", 0, 0, 0.1957], ["Sn", "2g", 0, 0, 0.3987]], "relaxed_in": "r²SCAN", "starting_structure": "a calculated one from the Alexandria database"}, "ground_state": {"method": "r²SCAN", "program": "dft", "energy_above_hull_meV_per_atom": 5, "magnetic_order": "none"}, "notes_on_the_results": {"notes": ["By Löwdin's projections, Sn1's valence shell holds 1.47 s and 3.06 p electrons, of which the p orbital along the axis of Vzz holds 1.03 electrons, and the two across it 1.02 each on average; Sn2's valence shell holds 1.47 s and 3.03 p electrons, of which the p orbital along the axis of Vzz holds 1.01 electrons, and the two across it 1.01 each on average. These counts move charge from anions to cations, so they compare only between sites with like neighbours, and to about 0.03 electron. In our tests an imbalance of under 0.2 electron followed the gradient poorly. In a few test crystals an s electron was worth about +3.6 mm/s of shift, and a p electron −0.4."]}, "run_times": {"this_property": ["r²SCAN single point with electric field gradients, 2 runs (20 atoms): 43 s (864 k-points) and 45 s (392 k-points) on 16 vCPUs (Intel Xeon).", "r²SCAN single point (20 atoms, 900 k-points): 98 s on 16 vCPUs (Intel Xeon).", "Together these used 50 vCPU-minutes."]}}